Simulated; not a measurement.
{"formula": "IrPSe", "space_group": "P2_1/c", "property": "spin–orbit splittings at the band edges", "method": {"name": "r²SCAN with spin–orbit coupling", "program": "dft", "known_error": "In our tests on 11 semiconductors with no atom heavier than tellurium, r²SCAN's split-off energies were typically 5% under the measured ones (in Carrier and Wei, arXiv:cond-mat/0403409), while its gaps are usually too narrow, and its spin splittings have had only one test against measurement (Sakano et al., arXiv:1205.3005)."}, "notes": ["The bands, and so the gap, were made self-consistent with spin–orbit coupling, with no atom moved.", "The crystal has an inversion, which with time reversal keeps every level twofold, so no band's spins are split.", "Coordinates of k are in the reciprocal axes of the conventional cell.", "The remaining notes are on the crystal's structure and ground state.", "The gap in r²SCAN is typically 20 to 30% too narrow, by our tests."], "caution": "The crystal's structure or ground state is in some doubt; see the notes after the results.", "structure": {"cell": {"a": 6.046, "b": 5.83, "c": 5.977, "beta": 102.89}, "sites": [["Ir", "4e", 0.2326, 0.0165, 0.2446], ["P", "4e", 0.1374, 0.1208, 0.8589], ["Se", "4e", 0.3442, 0.6187, 0.1601]], "relaxed_in": "r²SCAN", "starting_structure": "a calculated one from the Alexandria database"}, "values": {"r²SCAN_gap_without_the_coupling_eV": 1.28, "r²SCAN_gap_with_the_coupling_eV": 1.27, "valence_top_at": "near k = (0.42, 0, −0.41)", "conduction_bottom_at": "near k = (0.5, 0.5, −0.46)", "valence_spin_splitting_meV": 0, "valence_spin_splitting_coefficient_α_eV_Å": 0, "conduction_spin_splitting_meV": 0, "conduction_spin_splitting_coefficient_α_eV_Å": 0}, "ground_state": {"method": "r²SCAN", "program": "dft", "energy_above_hull_meV_per_atom": 27, "magnetic_order": "none"}, "notes_on_the_results": {"notes": ["Without the coupling, neither edge is a threefold level that lies clear of the other bands, so no split-off energy is given.", "The remaining notes are on the crystal's structure and ground state.", "The crystal lies 27 meV per atom above another structure of this formula, one from our own calculations in space group Pca2_1."]}, "run_times": {"this_property": ["r²SCAN+SOC single point with band energies (12 atoms, 40 k-points, with a search for the band edges over many further k-points): 16 s on 16 vCPUs (AMD EPYC)."]}}